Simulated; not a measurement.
{"formula": "Sb2Te2Se", "space_group": "R-3m", "property": "sound speeds, the Debye temperature, and rough estimates of the thermal conductivity", "method": {"name": "Christoffel's equation for sound, starting from the crystal as relaxed in PBE+D3", "program": "dft", "run_in": "PBE+D3", "by_quantity": ["Debye temperature, longitudinal speed of sound, transverse speed of sound: PBE+D3, from the elastic constants"], "in_general": "The elastic constants, from strained cells in the ground state's own method, give the speeds and the Debye temperature. Cahill's model gives the conductivity of a glass, and Slack's formula a rough one for the crystal, with no scattering calculated and the anharmonicity guessed from Poisson's ratio. In our test on 51 measured crystals, with r²SCAN's elastic constants, Slack's was typically off by a factor of 2.6, either way. The ground state's own program gives the stresses. Our own scripts fit the elastic constants to them, and apply the published formulas."}, "structure": {"cell": {"a": 4.186, "c": 29.442}, "sites": [["Sb", "6c", 0, 0, 0.3935], ["Te", "6c", 0, 0, 0.2138], ["Se", "3a", 0, 0, 0]], "relaxed_in": "PBE+D3", "starting_structure": "a measured one from the Crystallography Open Database"}, "values": {"longitudinal_sound_speed_of_a_polycrystal_in_km/s": 3.33, "shear_sound_speed_of_a_polycrystal_in_km/s": 1.97, "Debye_mean_of_the_sound_speeds_in_km/s": 2.1, "highest_sound_speed_in_any_direction_in_km/s": 4.01, "lowest_sound_speed_in_any_direction_in_km/s": 1.56, "acoustic_impedance_of_a_polycrystal_in_MRayl": 21.5, "Debye_temperature_from_the_elastic_constants_in_K": 202, "least_lattice_thermal_conductivity_at_300_K_by_Cahill's_model_in_W/(m_K)": 0.41, "lattice_thermal_conductivity_at_300_K_by_Slack's_formula_in_W/(m_K)": 5.4}, "notes_on_the_results": {"notes": ["Sound, from the elastic constants by the DFT code's PBE+D3: in a polycrystal 3.33 km/s lengthwise and 1.97 in shear, from a bulk modulus of 38.3 GPa, a shear modulus of 24.9 GPa and a density of 6.44 g/cm³. Its acoustic impedance is 21.5 MRayl.", "The three waves' speeds in km/s are 3.65, 2.70 and 1.57 along a; 2.68, 2.15 and 2.15 along c. Over all directions they range from 1.56 to 4.01.", "Debye temperature: 202 K, from a mean speed of 2.10 km/s, which is over the single crystal's directions and weights the slowest waves most.", "Cahill's model gives 0.41 W/(m K) at 300 K for the conductivity that its lattice would have as a glass, which is roughly the least that it could have.", "Slack's formula gives 5.4 W/(m K) at 300 K, for 5 atoms in the primitive cell and a Grüneisen parameter of 1.42, which is only guessed from Poisson's ratio, 0.23. No scattering of phonons was calculated."]}, "run_times": {"this_calculation": ["PBE+D3 relaxation in a fixed cell for the elastic constants, 5 runs (5 atoms, 16×16×16 k-mesh): from 27 s (4 steps) to 2.1 min (5 steps) on 16 vCPUs, summing to 5.3 min.", "PBE+D3 single point for the elastic constants (5 atoms, 16×16×16 k-mesh): 6 s on 16 vCPUs (AMD EPYC).", "Together these used 87 vCPU-minutes."]}}